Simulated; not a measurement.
{"fragment": "cyclo[CH(SiI3)CHCHCHCH]", "formula": "SiC5H5I3", "face": "CoSi₂(110)", "about": "Part of a network of reactions for the thermal atomic layer deposition of CoSi2 on itself. The slab was cut from the crystal at rev-vdW-DF2's lattice (a = 5.349 Å), and is 7.6 Å thick, with its lowest 60% of atoms held and Co and Si outermost. In rev-vdW-DF2 its surface energy is 16% above that of the lowest face that was tried, (111), at chemical potentials midway between those of the film's equilibria with its two neighbouring solids. In rev-vdW-DF2's tests of this slab with Cl, CO and an adatom, a finer k-mesh than the energies' moved an energy of adsorption by up to 0.03 eV (1.8%), a wider cell (where the site was the same) by 0.02 eV (1.3%), and more held layers by 0.03 eV (1.8%), where the percentages are of those energies' mean size.", "method": "Plane-wave PAW DFT. rev-vdW-DF2 made the structures and vibrations, from starts that learned potentials proposed, and r²SCAN+rVV10, optB88-vdW and RPBE are single points on those structures. optB88-vdW is close kin to rev-vdW-DF2, so their agreement shows little, and RPBE has no dispersion, so it binds large fragments too weakly. A star marks what is adsorbed. Each fragment is alone in its cell on a clean face, where a film that grows is crowded and rough. Energies are electronic, with no zero-point energy unless they say so. The slab is Co30Si60, with its lowest 54 atoms held, in a cell of 1.21 nm² by 27.5 Å, with a dipole correction. Its k-mesh is 2×2 shifted for structures and 3×3 shifted for energies, which are extrapolated from a Gaussian smearing of 0.2 eV. Each energy had a search for lower electronic states. rev-vdW-DF2's also tested for a magnet, and the other methods have spin only where it found one. Free molecules and solids were relaxed in rev-vdW-DF2 too, in cells and meshes of their own, and each method has one cutoff for them and the slab. Atoms count as bonded within 1.22 times the sum of their covalent radii plus 0.1 Å, and hollows of different stacking aren't told apart. Wavenumbers are with the slab held still, so by the reduced mass the stretch of a bond to one of its atoms is too low, by up to about half where that atom is much the lighter.", "search": "The learned potential PET-MAD relaxed 112 starts, which were made by bringing the free molecule down onto the face, so a form that lies behind a barrier isn't among them. It then tried 96 changes to the lowest. Another learned potential relaxed 144 more starts. DFT relaxed 5 of the proposed structures.", "known_errors": ["Against 9 binding energies of H, O and small molecules on Ru, Rh and Ir, derived from measurements, the mean absolute error was 0.33 eV (29% of the mean size) in rev-vdW-DF2, 0.49 (43%) in r²SCAN+rVV10, 0.33 (29%) in optB88-vdW and 0.29 (25%) in RPBE. In rev-vdW-DF2, all of them were too strong. RPBE's error is mostly that of NH₃ and two alkanes, which it binds too weakly or not at all. In rev-vdW-DF2, 7 differences between them of over 0.2 eV (0.61 on average) were 25% off, and 100% had the right sign. So rev-vdW-DF2 missed our pass mark (0.2 eV and 25%, with differences under 50% off and 85% right in sign). Trends between faces are barely tested. No measured case had a halogen, a precursor or a large ligand, or was on Mo or a compound.", "A random 75 early fragments were searched again, about three times as hard and from another seed. In rev-vdW-DF2 that found a state over 0.1 eV lower (3% of a mean formation energy) in 6 of them, by at most 0.8 eV. The larger ones among them had had about 50 to 65 starts on PET-MAD, where later ones have 112."], "adsorption_energy_eV": {"reaction": "cyclo[CH(SiI3)CHCHCHCH](g) → cyclo[CH(SiI3)CHCHCHCH]*", "rev-vdW-DF2": -1.76, "r²SCAN+rVV10": -2.03, "optB88-vdW": -1.72, "RPBE": 0.07, "range": "2.10 eV, 151% of their mean size (0.31 eV without RPBE)", "signs": "differ, but only by RPBE's"}, "formation_energy_eV": {"reaction": "3 HI(g) + SiH4(g) + 5 CH4(g) → cyclo[CH(SiI3)CHCHCHCH]* + 11 H2(g)", "rev-vdW-DF2": 2.05, "r²SCAN+rVV10": 2.47, "optB88-vdW": 2.0, "RPBE": 4.94, "range": "2.94 eV, 103% of their mean size (0.47 eV without RPBE)", "signs": "agree"}, "desorption": {"about": "Whole, by detailed balance with an ideal gas, assuming that every collision sticks with no barrier, on 15 sites a nm². It may react sooner. The adsorbate's atoms vibrate harmonically on a rigid slab, with imaginary modes and those under 50 cm⁻¹ raised to that, which understates the entropy of what is loosely bound.", "°C": [200, 300, 400], "rev-vdW-DF2_zero_point_change_on_adsorbing_eV": 0.03, "free_energy_of_adsorption_at_10_Pa_eV": {"rev-vdW-DF2": [-0.11, 0.23, 0.57], "r²SCAN+rVV10": [-0.37, -0.03, 0.3], "optB88-vdW": [-0.07, 0.27, 0.61]}, "log10_rate_constant_per_s": {"rev-vdW-DF2": [2.4, 5.6, 7.8], "r²SCAN+rVV10": [-0.4, 3.2, 5.8], "optB88-vdW": [2.9, 5.9, 8.1], "range": [3.3, 2.7, 2.3]}, "unbound_at_this_structure_or_too_weakly_bound_for_a_rate_in": ["RPBE"]}, "in_rev-vdW-DF2": {"bonded": "I to 1 Co; C to 1 Si (×2); C to 1 Co (×2)", "bonds_to_the_slab_Å": {"I1–Co(s)": [2.68], "C7–Si(s)": [1.98], "C9–Co(s)": [2.12], "C11–Co(s)": [2.12], "C13–Si(s)": [1.98]}, "own_bonds_Å": {"I1–Si2": 2.54, "Si2–I3": 2.47, "Si2–I4": 2.46, "Si2–C5": 1.92, "C5–C7": 1.55, "C7–C9": 1.51, "C9–C11": 1.4, "C5–C13": 1.55, "C11–C13": 1.51}, "bader_charge_e": -1.14, "bader_charges_e": {"I1": -0.32, "Si2": 1.81, "I3": -0.44, "I4": -0.44, "C5": -0.65, "C7": -0.54, "C9": -0.13, "C11": -0.13, "C13": -0.54}, "work_function_eV": {"clean": 5.09, "with_it": 4.41}, "d_band_centre_of_the_bonded_atoms_when_clean_eV": -1.17, "largest_move_of_a_slab_atom_Å": 0.34, "wavenumbers_cm-1": "7 29 29 51 53 79 81 82 117 182 191 245 293 318 339 393 455 532 618 686 728 733 808 874 887 917 933 983 1015 1061 1073 1152 1161 1206 1226 1277 1401 2822 2950 2952 3080 3094", "poses_and_their_eV_above_it_on_the_structures_mesh": [["I to 1 Co; C to 1 Si (×2); C to 1 Co (×2)", 0.0], ["C to 1 Si (×2); C to 1 Co (×2)", 0.08], ["I to 1 Co; C to 1 Si (×2)", 0.19]], "structure_Å": "I1 0.00 0.00 2.75; Si2 2.22 0.88 3.61; I3 1.73 2.90 4.94; I4 3.20 -0.83 5.09; C5 3.22 1.21 2.00; H6 2.45 0.95 1.25; C7 4.48 0.33 1.86; H8 4.50 -0.54 2.54; C9 5.61 1.30 2.08; H10 6.57 1.00 2.51; C11 5.15 2.63 2.08; H12 5.71 3.45 2.51; C13 3.66 2.69 1.85; H14 3.14 3.38 2.53; Co(s) 0.29 0.16 0.09; Si(s) 4.93 -0.30 0.03; Co(s) 5.68 2.06 0.10; Si(s) 3.61 3.44 0.02"}, "run_times": ["a search for a fragment's poses with the learned potential PET-MAD (104 atoms): 1,171 s on 16 vCPUs (AMD EPYC).", "relaxations with a learned potential, and not DFT (104 atoms): 34 s on one shared H100.", "rev-vdW-DF2 relaxation of a slab, 6 runs (90 to 104 atoms): 25 to 859 s each on 16 vCPUs (AMD EPYC, Intel Xeon).", "rev-vdW-DF2 single point on a slab, with a search for lower electronic states, 4 runs (90 to 104 atoms): 54 to 582 s each on 16 vCPUs (AMD EPYC, Intel Xeon).", "r²SCAN+rVV10 single point on a slab, with a search for lower electronic states, 2 runs (90 to 104 atoms): 262 to 414 s each on 16 vCPUs (Intel Xeon).", "optB88-vdW single point on a slab, with a search for lower electronic states, 2 runs (90 to 104 atoms): 82 to 86 s each on 16 vCPUs (AMD EPYC).", "RPBE single point on a slab, with a search for lower electronic states, 2 runs (90 to 104 atoms): 55 to 65 s each on 16 vCPUs (AMD EPYC).", "rev-vdW-DF2 force constants of an adsorbate by finite differences in the DFT code, 3 runs (104 atoms): 442 to 805 s each on 16 vCPUs (AMD EPYC)."]}